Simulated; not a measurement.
{"formula": "Sr2MnWO6", "space_group": "C2/m", "property": "refractive index and optical absorption", "method": {"name": "r²SCAN+U by independent particles, moved to HSE06's gap, without excitons, local fields, phonons or spin–orbit coupling", "program": "dft", "known_error": "We have no test on magnets, and in our tests on 54 other crystals with direct gaps over 1.2 eV, it missed the refractive index measured below the gap by 3% on average."}, "notes": ["In a magnet one shift for all transitions is crude, and those within an ion's own shell, which colour many such crystals, are missing. If p, d or f levels of W form a band edge, spin–orbit coupling mixes them, which can brighten a weak or forbidden transition, though not one that parity forbids, and can shrink the spread between polarisations.", "The onsets share the error of HSE06's gap. In our tests on 44 magnetic insulators of 3d metals, HSE06 missed the measured gap, mostly an edge of absorption, by 0.7 eV on average, and was usually too wide.", "The remaining notes are on the crystal's structure and ground state.", "In our tests on oxides of divalent Mn or Ni, the gap in r²SCAN with a U was mostly too narrow, by up to 1.8 eV.", "r²SCAN+U can choose the wrong magnetic order, or give one to a crystal that really has none."], "structure": {"cell": {"a": 9.806, "b": 5.662, "c": 5.727, "beta": 125.37}, "sites": [["Sr", "4i", 0.2498, 0, 0.7434], ["Mn", "2a", 0, 0, 0], ["W", "2d", 0, 0.5, 0.5], ["O", "4i", 0.2655, 0, 0.1947], ["O", "8j", 0.0382, 0.2618, 0.3047]], "relaxed_in": "r²SCAN+U (U = 1.7 eV on Mn and 3 eV on W)", "starting_structure": "a calculated one from the Alexandria database"}, "values": {"refractive_index_at_long_wavelengths": 2.11, "electronic_permittivity": 4.46, "refractive_index_at_589_nm": 2.19, "refractive_index_at_589_nm_by_polarisation": {"nearly perpendicular to the ac plane": 2.18, "at 18° from a": 2.19, "at 52° from c": 2.2}, "birefringence_at_long_wavelengths": 0.018, "birefringence_at_589_nm": 0.023, "abbe_number": 17, "onset_of_direct_absorption_at_1_per_μm_eV": 3.24, "onset_above_band_gap_eV": 0.22, "onset_of_direct_absorption_at_10_per_μm_eV": 3.36, "direct_absorption_at_589_nm_per_μm": 0, "efficiency_of_an_ideal_solar_cell_0.5_μm_thick_by_direct_absorption_percent": 2.8}, "ground_state": {"method": "r²SCAN+U", "program": "dft", "energy_above_hull_meV_per_atom": 0, "magnetic_order": "antiferromagnetic"}, "notes_on_the_results": {"notes": ["Every transition is moved up by 0.82 eV, which makes the least direct gap 3.04 eV, as in HSE06. That is also its band gap, to within 0.02 eV.", "The transition across r²SCAN+U's least direct gap is forbidden or nearly so: its Kane energy 2|p|²/m is under 0.01 eV. The first transition at that point whose mean Kane energy is 1 eV or more lies 2.22 eV higher.", "Some polarisation reaches 1 per μm at 3.12 eV, and at 3.28 eV all of them do, a spread of 0.16 eV. The first polarisation lies at 32° from a and the last at 37° from a, 69° apart.", "Up to 10 eV, the mean ε₂, smoothed by 0.1 eV, has peaks of 1.7 at 3.5 eV and 7.5 at 6.0 eV.", "Sunlight (AM1.5G) offers 1.7 mA/cm² above the band gap of 3.02 eV, of which a film 500 nm thick on a mirror, with no reflection at its front, absorbs 1.1. With only the radiative loss of a perfect absorber with that gap, a film's efficiency would be 2.8%."]}, "run_times": {"this_property": ["HSE06 single point with band energies (20 atoms, 32 k-points, bands at 1 k-point, spin-polarised): 42 s on 16 vCPUs (AMD EPYC).", "r²SCAN+U single point with independent-particle optics (20 atoms, 168 k-points, 183 bands, k·p interpolation between the k-points, spin-polarised): 2.2 min on 16 vCPUs (AMD EPYC).", "r²SCAN+U single point with independent-particle optics (20 atoms, 168 k-points, 1 k-point for the optics, 69 empty bands, spin-polarised): 63 s on 16 vCPUs (AMD EPYC).", "Together these used 64 vCPU-minutes."]}}